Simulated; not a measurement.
{"formula": "GaAl4P5", "space_group": "Imm2", "property": "relaxed structure and formation energy", "method": {"name": "r²SCAN", "program": "our DFT code", "known_error": "On compounds other than oxides and halides in our tests, it missed measured formation enthalpies by 0.06 eV per atom and volumes by 1.6% on average. Its competing phases and elements may have used one too. Put on one zero, their energies agreed within 0.13 meV per atom in nine of ten, but about one magnetic run in fifty ended in another state."}, "notes": ["A learned potential took the relaxation's first steps, and DFT finished it. No distortion of lower symmetry was looked for, except any that an order of spins or orbitals brings, so the crystal may be unstable against one.", "The hull is built from a list of measured and predicted phases of these elements, in the same method. Most of those were relaxed by a learned potential and then loosely by DFT, which in a few left the potential's cell as it was.", "A label such as Al1 counts that element's sites, in the structure's order.", "Our list of phases has no other structure of this formula, so none was compared.", "The gap in r²SCAN is typically 20 to 30% too narrow, by our tests."], "values": {"formation_energy_eV_per_atom": -0.7, "energy_above_hull_meV_per_atom": 2, "cohesive_energy_eV_per_atom": 4.11, "band_gap_eV": 1.91, "gap_is_direct": false, "least_direct_gap_eV": 1.95, "density_g_per_cm3": 2.69, "volume_Å3_per_atom": 20.5, "magnetic_order": "none", "dimensions_of_bonding": 3, "is_polar": true, "nearest_neighbours_Å": {"Al–P": 2.37, "Ga–P": 2.37}, "neighbours": {"Ga": "4 P at 2.37 Å [GaP₄ tetrahedron]", "Al1": "4 P at 2.37 Å [AlP₄ tetrahedron]", "Al2": "4 P at 2.37 Å [AlP₄ tetrahedron]", "P1": "2 Al at 2.37 Å and 2 Ga at 2.37 Å", "P2": "1 Ga at 2.37 Å and 3 Al at 2.37 Å", "P3": "4 Al at 2.37 Å"}, "shortest_distances_of_other_pairs_Å": {"Al–Al": 3.86, "Ga–Al": 3.87, "Ga–Ga": 3.87}, "lowest_mixture_of_other_formulas": [{"formula": "AlP", "space_group": "F-43m", "share_of_atoms": 0.8, "formation_energy_eV_per_atom": -0.746, "structure_is_from": "the Materials Project"}, {"formula": "GaP", "space_group": "F-43m", "share_of_atoms": 0.2, "formation_energy_eV_per_atom": -0.526, "structure_is_from": "the Materials Project"}], "energy_above_that_mixture_meV_per_atom": 2}, "structure": {"cell": {"a": 3.873, "b": 19.354, "c": 5.471}, "sites": [["Ga", "2a", 0, 0, 0], ["Al", "4d", 0, 0.1998, 0.0002], ["Al", "4d", 0, 0.4002, 0], ["P", "2b", 0, 0.5, 0.7497], ["P", "4d", 0, 0.0999, 0.7497], ["P", "4d", 0, 0.3, 0.7502]], "relaxed_in": "r²SCAN", "before_relaxation": {"source": "a guess, made by putting other elements into another crystal's structure, and relaxing or resizing it with learned potentials", "space_group": "Imm2", "cell": {"a": 3.87, "b": 19.346, "c": 5.468}, "sites": [["Ga", "2a", 0, 0, 0], ["Al", "4d", 0, 0.1998, 0.0005], ["Al", "4d", 0, 0.4002, 0.0003], ["P", "2b", 0, 0.5, 0.7497], ["P", "4d", 0, 0.0998, 0.7498], ["P", "4d", 0, 0.3, 0.7508]]}}, "repeats": [{"of": "relaxation and ground state", "report": ["VASP relaxed GaAl₄P₅ again in r²SCAN, from our DFT code's structure but with its own starting spins, with VASP's own PAW files and energies of the elements. Our DFT code's values are in brackets.", "It has space group Imm2, with a = 3.870 Å (3.873 Å), b = 19.351 Å (19.354 Å), c = 5.471 Å (5.471 Å), and no atom shifted by more than 0.003 Å within the cell.", "Formation energy: −0.698 eV per atom (−0.700).", "Volume: 20.49 Å³ per atom (20.50).", "Gap: 1.91 eV (1.91)."], "run_times": {"this_calculation": ["The learned potential PET-OMat, finite-difference Hessian to precondition DFT's relaxation (10 atoms): 10 s on 4 vCPUs (AMD EPYC)."]}}], "notes_on_the_results": {"notes": ["The formation energy is relative to α-Ga, fcc Al and black P (measured enthalpies usually start from red P or else from white P, which lies higher).", "The relaxed crystal is itself among the listed phases, one built by analogy with a form of GaAl₄Sb₅.", "No moments survive from a start with parallel spins.", "The band gap is indirect, from Γ to the zone-boundary point k = (0, 1, 0). The least direct gap lies at the zone-boundary point k = (0, 1, 0). Here k is in the reciprocal axes of the conventional cell."]}, "run_times": {"relaxation_and_ground_state": ["The learned potential PET-MAD, first guess at the structure, which DFT may not use (10 atoms): 12 s on 4 vCPUs (AMD EPYC).", "Our DFT code, r²SCAN single point, 2 runs (10 atoms): 10 s (48 k-points, spin-polarised) and 15 s (240 k-points) on 4 vCPUs (AMD EPYC).", "Our DFT code, r²SCAN relaxation (10 atoms, 48 k-points, 4 steps): 10 s on 4 vCPUs (AMD EPYC).", "Our DFT code, r²SCAN single point with band energies, 3 runs (10 atoms, 48 k-points): from 8 s (bands at 10 k-points) to 14 s (bands at 59 k-points) on 4 vCPUs (AMD EPYC), summing to 31 s.", "Together these used 5.2 vCPU-minutes."]}}